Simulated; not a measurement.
{"formula": "Mo2FeB2", "space_group": "P4/mbm", "property": "shifts of the vibrations at Γ with pressure", "method": {"name": "harmonic modes at Γ, from force constants by displacements in r²SCAN, in cells with 2% less and more volume, with the shape and atoms relaxed, in the same magnetic order", "program": "The DFT code, with our own scripts for the modes and their slopes", "known_error": "In our only test on a metal, Sb, the slope was nearly twice the measured one, while in 14 insulators without moments, half of 62 measured slopes, all under 10 cm⁻¹ per GPa, were met within 0.4."}, "notes": ["A Grüneisen parameter is −d ln ν/d ln V, and a slope is that times the frequency over the bulk modulus, both at zero pressure and 0 K.", "In our tests on 20 non-magnetic metals in r²SCAN, 1.5 times the k-points along each axis changed the highest line's Grüneisen parameter by 3% or less in 18, and by 10 and 14% in the other two.", "In our tests, two codes' Grüneisen parameters differed by up to 0.15 for lines above 170 cm⁻¹, and mostly by up to 0.4 for those from 90 to 150, and none under 90 was compared.", "The k-points can move a metal's low modes far: in our tests a denser mesh raised one by half in one metal, and made a large imaginary one real in another.", "The remaining notes are on the crystal's structure and ground state.", "r²SCAN can give a metal moments that are too large, or that the real one lacks, and can choose the wrong order."], "caution": "Some of these results are doubtful; see the notes after them.", "values": {"highest_mode_slope_cm-1_per_GPa": 3.5, "highest_mode_gruneisen_parameter": 1.37, "least_gruneisen_parameter_of_modes_from_50_cm-1": 1.35, "modes": [{"frequency_cm-1": 190, "symmetry": "B1g", "allowed_in": "Raman", "gruneisen_parameter": 1.46, "slope_cm-1_per_GPa": 1.0, "kinetic_energy_and_motion": "Mo 98%"}, {"frequency_cm-1": 210, "symmetry": "Eu", "allowed_in": "infrared", "gruneisen_parameter": 1.41, "slope_cm-1_per_GPa": 1.0, "kinetic_energy_and_motion": "Mo 73%, Fe 25%"}, {"frequency_cm-1": 211, "symmetry": "B1u", "allowed_in": "neither Raman nor infrared", "gruneisen_parameter": 1.7, "slope_cm-1_per_GPa": 1.3, "kinetic_energy_and_motion": "Mo 98%"}, {"frequency_cm-1": 212, "symmetry": "Eg", "allowed_in": "Raman", "gruneisen_parameter": 1.9, "slope_cm-1_per_GPa": 1.4, "kinetic_energy_and_motion": "Mo 99%"}, {"frequency_cm-1": 225, "symmetry": "A1u", "allowed_in": "neither Raman nor infrared", "gruneisen_parameter": 1.65, "slope_cm-1_per_GPa": 1.3, "kinetic_energy_and_motion": "Fe 100%"}, {"frequency_cm-1": 227, "symmetry": "A1g", "allowed_in": "Raman", "gruneisen_parameter": 1.49, "slope_cm-1_per_GPa": 1.2, "kinetic_energy_and_motion": "Mo 98%"}, {"frequency_cm-1": 232, "symmetry": "A2g", "allowed_in": "neither Raman nor infrared", "gruneisen_parameter": 1.35, "slope_cm-1_per_GPa": 1.1, "kinetic_energy_and_motion": "Mo 98%"}, {"frequency_cm-1": 241, "symmetry": "A2u", "allowed_in": "infrared", "gruneisen_parameter": 1.61, "slope_cm-1_per_GPa": 1.4, "kinetic_energy_and_motion": "Fe 79%, Mo 19%"}, {"frequency_cm-1": 271, "symmetry": "Eu", "allowed_in": "infrared", "gruneisen_parameter": 1.66, "slope_cm-1_per_GPa": 1.6, "kinetic_energy_and_motion": "Fe 87%"}, {"frequency_cm-1": 278, "symmetry": "B2g", "allowed_in": "Raman", "gruneisen_parameter": 2.03, "slope_cm-1_per_GPa": 2.0, "kinetic_energy_and_motion": "Mo 100%"}, {"frequency_cm-1": 290, "symmetry": "Eu", "allowed_in": "infrared", "gruneisen_parameter": 1.68, "slope_cm-1_per_GPa": 1.7, "kinetic_energy_and_motion": "Fe 61%, Mo 37%"}, {"frequency_cm-1": 478, "symmetry": "Eu", "allowed_in": "infrared", "gruneisen_parameter": 1.88, "slope_cm-1_per_GPa": 3.1, "kinetic_energy_and_motion": "B 89%; shifts B₂ groups"}, {"frequency_cm-1": 500, "symmetry": "B1g", "allowed_in": "Raman", "gruneisen_parameter": 1.46, "slope_cm-1_per_GPa": 2.5, "kinetic_energy_and_motion": "B 98%; turns B₂ groups"}, {"frequency_cm-1": 506, "symmetry": "A2g", "allowed_in": "neither Raman nor infrared", "gruneisen_parameter": 1.41, "slope_cm-1_per_GPa": 2.5, "kinetic_energy_and_motion": "B 98%; turns B₂ groups"}, {"frequency_cm-1": 553, "symmetry": "Eu", "allowed_in": "infrared", "gruneisen_parameter": 1.42, "slope_cm-1_per_GPa": 2.7, "kinetic_energy_and_motion": "B 97%; shifts B₂ groups"}, {"frequency_cm-1": 555, "symmetry": "A2u", "allowed_in": "infrared", "gruneisen_parameter": 1.86, "slope_cm-1_per_GPa": 3.6, "kinetic_energy_and_motion": "B 90%; shifts B₂ groups"}, {"frequency_cm-1": 562, "symmetry": "Eg", "allowed_in": "Raman", "gruneisen_parameter": 1.71, "slope_cm-1_per_GPa": 3.4, "kinetic_energy_and_motion": "B 99%; turns B₂ groups"}, {"frequency_cm-1": 584, "symmetry": "B1u", "allowed_in": "neither Raman nor infrared", "gruneisen_parameter": 1.59, "slope_cm-1_per_GPa": 3.2, "kinetic_energy_and_motion": "B 98%; shifts B₂ groups"}, {"frequency_cm-1": 657, "symmetry": "A1g", "allowed_in": "Raman", "gruneisen_parameter": 1.51, "slope_cm-1_per_GPa": 3.5, "kinetic_energy_and_motion": "B 98%; stretches B–B"}, {"frequency_cm-1": 741, "symmetry": "B2g", "allowed_in": "Raman", "gruneisen_parameter": 1.37, "slope_cm-1_per_GPa": 3.5, "kinetic_energy_and_motion": "B 100%; stretches B–B"}], "bulk_modulus_GPa": 286, "percent_change_of_axes_for_1_percent_of_volume": {"a": 0.35, "c": 0.3}}, "structure": {"cell": {"a": 5.797, "c": 3.13}, "sites": [["Mo", "4g", 0.1775, 0.6775, 0], ["Fe", "2b", 0, 0, 0.5], ["B", "4h", 0.3889, 0.8889, 0.5]], "relaxed_in": "r²SCAN", "starting_structure": "a calculated one from the Materials Project"}, "ground_state": {"method": "r²SCAN", "program": "dft", "energy_above_hull_meV_per_atom": 0, "magnetic_order": "antiferromagnetic"}, "notes_on_the_results": {"notes": ["If it's really a metal, free electrons largely hide the infrared lines.", "A separate calculation of its harmonic spectrum, by frozen waves, found no imaginary mode at its own wavevectors.", "The remaining notes are on the crystal's structure and ground state.", "Learned potentials relaxed some other structures of this formula and put them higher, and DFT didn't calculate them, so one may still be lower."]}, "run_times": {"this_property": ["r²SCAN relaxation in a fixed cell, 5 runs (20 atoms, 400 k-points, spin-polarised): from 22 s (1 step) to 35 s (4 steps) on 16 vCPUs (AMD EPYC), summing to 2.4 min.", "r²SCAN finite-difference Γ-point phonons with their ground state, 3 runs (20 atoms, 400 k-points, spin-polarised): 15 min each on 16 vCPUs (AMD EPYC), summing to 45 min.", "Together these used 13 vCPU-hours."]}}